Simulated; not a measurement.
{"material": "amorphous SiO₂/largely crystalline HfO₂ with an oxide layer of 75% Al and 25% Sc", "family": "dipole layers between amorphous silica and largely crystalline hafnia", "design": {"dopant": "Sc", "codopant": "Al", "share": 75}, "added_cations_1e14_per_cm2": {"Al": 5.44, "Sc": 1.81}, "method": "Learned potentials made this structure. NEP89 quenched the two films, and PET-MAD relaxed them, and then, with every mass set to 25 u, melted the middle of the stack at 5000 K, held it at 3200 K for 4.5 ps, cooled it to 1400 K in 9 ps and then to 100 K, and relaxed it. r²SCAN at 500 eV (PAW, Γ point, dipole correction) then relaxed it for up to 12 steps, towards 0.12 eV/Å. Atoms tagged 0 stayed where the potentials put them, and those tagged 2 moved as one body. The undoped stacks' and crystalline oxides' values were calculated beforehand in the DFT code, with the same PAW files. A threshold shift is the vacuum step of a blank, which is the same stack with a layer of HfO₂, less this stack's.", "check_against_measurements": "This method missed its check: for six elements, differences between mean shifts were 0.32 V off, where 0.25 was allowed and predicting no change gives 0.44. That supports a large change's direction, and not its size. The other quantities are unchecked. Measured with Al alone, in other stacks: +40 mV for each 10¹⁴/cm² (Suarez-Segovia et al., IEEE Electron Device Letters), and +0.12 V for 0.56 nm of its oxide (Zheng et al., IEEE Transactions on Electron Devices, 2022). Measured with Sc alone, in other stacks: −0.05 V for a whole film of its oxide, with fixed charge taken out (Adachi et al., ECS Transactions 11(4), 157, 2007).", "limits": "There is no silicon channel, gate metal or fixed charge, and the layer was put at the interface by hand. The potentials have no explicit long-range electrostatics. PET-MAD's energies favour large dipoles more than r²SCAN's do, so it probably exaggerates differences between layers. The slab's free faces can set its gap. The melt's height is fixed by an assumed volume for each oxide, which the added thickness mostly repeats.", "note": "This is one small glass. Its step scatters from glass to glass by 0.6 to 1.2 V, depending on the layer, so only the mean of many is a prediction. A state's shares are as the DFT code divides it among the atoms, and another division would give other shares.", "zero_of_the_shifts": "The blank only adds HfO₂ to HfO₂, which should shift nothing, yet its vacuum step lies 0.26 ± 0.05 V from that of the stack with no layer, for an unknown cause. So the zero of these shifts is unsure by about that much, and those from the blank were mostly more negative than the measured ones.", "threshold_shift_of_all_cells_V": {"mean": 0.098, "standard_error": 0.076, "cells": 128, "mean_from_the_stack_with_no_layer": 0.363}, "r2SCAN": {"vacuum_step_hafnia_less_silica_eV": -1.696, "slab_gap_eV": 4.13, "highest_filled_state_shares": {"Si": 0.01, "O": 0.95, "Hf": 0.04, "Al": 0.0, "Sc": 0.0}, "lowest_empty_state_shares": {"Si": 0.01, "O": 0.38, "Hf": 0.54, "Al": 0.0, "Sc": 0.08}, "threshold_shift_V": 1.075, "largest_force_left_eV_per_angstrom": 0.095, "dopants": {"Al": {"effective_coordination_number": 4.15, "oxygen_bond_angstrom": 1.804, "share_of_its_oxygens_on_Si": 0.45, "share_of_its_oxygens_on_Hf": 0.59}, "Sc": {"effective_coordination_number": 4.78, "oxygen_bond_angstrom": 2.072, "share_of_its_oxygens_on_Si": 0.22, "share_of_its_oxygens_on_Hf": 0.78}}, "Si_O_Si_bridges": 40, "oxygens_on_one_Si": 16, "O_O_bonds": 0}, "structure_from_the_learned_potentials": {"cell_angstrom": [10.5, 10.5, 29.0], "elements": "Si O O Si Si O O O O Si O O O Si O Si O Si O O O O Si O Si Si Si Si O O Si O O O Si Si Si Si O O O O Si O O O Si O O O O O O O O Si O O O O O O O O O Si O Si O Si O Si O O O Hf O O Hf O Hf Hf Hf O O Hf Hf O Hf O O O Hf O Hf O O O O O Hf Hf O O Hf O Hf O O O O O O Hf Hf O O Hf O O O O O Hf O Hf O O O Hf O Hf O O O Hf Hf O O Hf O O O O Al Sc O Sc O O O O Al O O O Al Al Al Al O O O O", "tags": "01111010111010101101110001110011001101001000010100111111110111100010000121221121212121122221121111212221221111211112212212112222221221121211212111111111111111111111", "positions_angstrom": [[6.169, 8.598, 8.644], [10.177, 2.479, 11.951], [9.64, 3.25, 9.603], [9.016, 1.312, 11.786], [6.21, 2.831, 11.888], [3.147, 6.063, 6.885], [6.354, 3.915, 13.061], [7.966, 6.501, 6.142], [5.28, 8.075, 9.903], [10.161, 7.992, 12.015], [9.15, 8.426, 10.832], [3.481, 0.656, 8.305], [5.781, 3.32, 10.421], [1.668, 5.991, 7.575], [7.263, 6.564, 10.219], [1.436, 3.488, 6.276], [3.535, 5.408, 13.811], [2.383, 9.231, 13.113], [7.749, 8.847, 8.836], [4.632, 2.89, 14.898], [5.065, 0.673, 10.378], [2.805, 6.514, 11.347], [9.06, 3.06, 6.622], [9.16, 4.525, 7.266], [2.323, 1.757, 8.493], [10.133, 3.826, 11.019], [4.266, 3.944, 10.214], [1.53, 6.049, 10.538], [2.502, 4.258, 5.263], [5.231, 5.897, 5.485], [8.42, 7.592, 9.627], [9.041, 4.769, 11.713], [0.892, 1.212, 9.014], [1.892, 6.64, 9.055], [5.632, 6.582, 10.454], [0.959, 3.513, 14.332], [6.396, 6.218, 6.629], [3.76, 6.521, 12.615], [6.425, 4.864, 7.566], [9.197, 1.808, 7.655], [6.984, 9.155, 15.186], [5.918, 7.503, 7.485], [6.14, 3.351, 6.989], [2.119, 2.193, 6.94], [5.834, 2.175, 8.059], [3.238, 2.979, 9.318], [3.899, 4.96, 5.912], [5.288, 6.554, 12.055], [10.445, 3.09, 5.681], [4.702, 3.563, 6.24], [3.71, 4.139, 11.688], [3.214, 10.299, 12.181], [1.086, 4.495, 10.678], [2.094, 2.86, 13.44], [4.717, 5.447, 9.681], [4.699, 0.425, 11.944], [4.827, 2.014, 12.474], [9.209, 0.738, 10.263], [7.493, 2.953, 6.107], [5.139, 0.313, 15.873], [9.147, 0.393, 13.091], [0.298, 6.723, 11.285], [0.896, 8.94, 12.456], [9.209, 6.753, 8.473], [0.376, 6.528, 6.655], [5.028, 0.92, 8.723], [7.511, 1.928, 11.785], [9.854, 1.72, 9.138], [5.696, 10.062, 8.223], [9.309, 6.097, 7.025], [1.32, 4.409, 7.636], [3.395, 10.253, 19.265], [7.454, 10.15, 21.919], [5.765, 10.256, 12.946], [2.2, 2.414, 23.685], [5.704, 3.785, 22.21], [6.051, 8.846, 20.235], [9.582, 6.76, 19.347], [3.956, 6.369, 23.312], [7.659, 1.696, 18.8], [2.204, 3.784, 22.212], [5.597, 8.926, 16.819], [9.203, 9.036, 22.212], [9.009, 9.162, 20.033], [5.706, 5.224, 23.736], [6.982, 0.127, 19.694], [0.383, 5.106, 19.561], [7.452, 7.624, 21.728], [0.456, 6.371, 23.312], [0.451, 7.623, 21.728], [9.204, 7.665, 23.685], [4.929, 7.409, 18.433], [1.271, 10.329, 16.253], [5.705, 10.474, 23.735], [8.074, 7.405, 15.194], [4.894, 0.555, 19.571], [7.125, 9.393, 18.15], [3.596, 5.394, 17.362], [2.201, 7.664, 23.687], [0.426, 4.58, 17.692], [2.203, 9.035, 22.214], [7.455, 6.37, 23.311], [3.948, 7.623, 21.729], [2.319, 1.549, 16.394], [0.454, 1.121, 23.31], [0.454, 10.148, 21.922], [0.387, 8.329, 19.509], [6.999, 7.164, 16.901], [1.092, 8.91, 17.741], [6.938, 5.72, 19.196], [0.45, 2.372, 21.726], [2.233, 3.82, 19.763], [7.424, 1.674, 14.853], [5.684, 5.718, 17.524], [7.481, 7.62, 19.462], [9.204, 10.474, 23.736], [3.947, 2.372, 21.726], [7.463, 3.616, 19.139], [0.455, 4.9, 21.922], [2.204, 10.473, 23.736], [2.498, 1.087, 19.245], [5.701, 2.415, 23.681], [9.248, 3.986, 20.035], [2.96, 7.484, 17.803], [2.206, 5.222, 23.737], [3.954, 1.121, 23.31], [9.201, 2.415, 23.681], [3.954, 4.899, 21.922], [5.701, 7.665, 23.684], [9.204, 3.786, 22.21], [3.676, 9.552, 17.793], [7.454, 1.122, 23.308], [3.953, 10.148, 21.922], [2.422, 9.132, 20.029], [2.104, 9.784, 14.6], [5.703, 9.036, 22.211], [3.888, 2.526, 19.639], [7.449, 2.375, 21.725], [5.427, 5.322, 15.532], [6.594, 3.78, 15.041], [9.205, 5.224, 23.736], [9.708, 7.328, 16.093], [7.455, 4.901, 21.92], [5.652, 3.504, 20.034], [4.094, 1.733, 16.148], [0.43, 5.792, 15.984], [8.05, 5.388, 14.597], [2.247, 3.576, 17.384], [9.959, 0.164, 15.831], [3.326, 7.924, 13.322], [9.25, 7.336, 13.25], [4.171, 2.725, 17.658], [3.655, 5.999, 15.506], [6.951, 3.998, 17.192], [0.252, 5.005, 13.971], [1.661, 6.703, 19.197], [6.377, 0.211, 14.523], [3.738, 3.451, 13.309], [9.197, 1.215, 14.67], [9.217, 5.497, 13.239], [4.363, 7.609, 15.994], [10.199, 2.639, 14.792], [1.826, 4.162, 15.599], [2.059, 6.829, 16.055]]}, "structure_after_r2SCAN": {"cell_angstrom": [10.5, 10.5, 29.0], "elements": "Si O O Si Si O O O O Si O O O Si O Si O Si O O O O Si O Si Si Si Si O O Si O O O Si Si Si Si O O O O Si O O O Si O O O O O O O O Si O O O O O O O O O Si O Si O Si O Si O O O Hf O O Hf O Hf Hf Hf O O Hf Hf O Hf O O O Hf O Hf O O O O O Hf Hf O O Hf O Hf O O O O O O Hf Hf O O Hf O O O O O Hf O Hf O O O Hf O Hf O O O Hf Hf O O Hf O O O O Al Sc O Sc O O O O Al O O O Al Al Al Al O O O O", "tags": "01111010111010101101110001110011001101001000010100111111110111100010000121221121212121122221121111212221221111211112212212112222221221121211212111111111111111111111", "positions_angstrom": [[6.169, 8.598, 8.644], [10.277, 2.485, 11.927], [9.665, 3.258, 9.604], [9.088, 1.349, 11.806], [6.289, 2.894, 11.907], [3.147, 6.063, 6.885], [6.431, 3.998, 13.063], [7.966, 6.501, 6.142], [5.292, 8.077, 9.907], [10.248, 8.05, 11.987], [9.235, 8.424, 10.789], [3.481, 0.656, 8.305], [5.828, 3.334, 10.436], [1.668, 5.991, 7.575], [7.293, 6.581, 10.24], [1.436, 3.488, 6.276], [3.65, 5.491, 13.85], [2.436, 9.318, 13.094], [7.749, 8.847, 8.836], [4.749, 2.985, 14.923], [5.103, 0.714, 10.381], [2.879, 6.51, 11.342], [9.06, 3.06, 6.622], [9.16, 4.525, 7.266], [2.323, 1.757, 8.493], [10.195, 3.835, 11.007], [4.3, 3.939, 10.235], [1.589, 6.06, 10.547], [2.502, 4.258, 5.263], [5.231, 5.897, 5.485], [8.438, 7.601, 9.621], [9.138, 4.786, 11.742], [0.892, 1.212, 9.014], [1.892, 6.64, 9.055], [5.66, 6.589, 10.461], [1.058, 3.613, 14.356], [6.396, 6.218, 6.629], [3.812, 6.579, 12.624], [6.425, 4.864, 7.566], [9.197, 1.808, 7.655], [7.18, 9.26, 15.173], [5.918, 7.503, 7.485], [6.14, 3.351, 6.989], [2.119, 2.193, 6.94], [5.834, 2.175, 8.059], [3.262, 2.982, 9.331], [3.899, 4.96, 5.912], [5.337, 6.599, 12.065], [10.445, 3.09, 5.681], [4.702, 3.563, 6.24], [3.763, 4.136, 11.717], [3.286, 10.383, 12.192], [1.139, 4.51, 10.664], [2.188, 2.92, 13.493], [4.751, 5.445, 9.7], [4.785, 0.478, 11.955], [4.935, 2.052, 12.514], [9.22, 0.754, 10.285], [7.493, 2.953, 6.107], [5.326, 0.397, 15.886], [9.229, 0.452, 13.13], [0.399, 6.74, 11.357], [0.962, 9.036, 12.408], [9.209, 6.753, 8.473], [0.376, 6.528, 6.655], [5.028, 0.92, 8.723], [7.601, 2.002, 11.827], [9.854, 1.72, 9.138], [5.696, 10.062, 8.223], [9.309, 6.097, 7.025], [1.32, 4.409, 7.636], [3.744, 10.369, 19.321], [7.797, 10.265, 21.952], [5.855, 10.292, 12.945], [2.543, 2.53, 23.717], [6.047, 3.901, 22.242], [6.394, 8.96, 20.263], [9.869, 6.916, 19.431], [4.299, 6.485, 23.345], [8.002, 1.802, 18.818], [2.547, 3.9, 22.244], [5.855, 9.014, 16.846], [9.546, 9.151, 22.245], [9.326, 9.345, 20.062], [6.05, 5.339, 23.768], [7.388, 0.187, 19.687], [0.705, 5.233, 19.629], [7.795, 7.739, 21.76], [0.799, 6.486, 23.345], [0.794, 7.738, 21.76], [9.547, 7.781, 23.718], [5.182, 7.489, 18.442], [1.417, 10.459, 16.257], [6.049, 10.59, 23.768], [8.258, 7.503, 15.164], [5.248, 0.673, 19.589], [7.456, 9.43, 18.152], [3.807, 5.504, 17.37], [2.544, 7.78, 23.72], [0.704, 4.739, 17.767], [2.546, 9.15, 22.246], [7.799, 6.486, 23.344], [4.292, 7.738, 21.761], [2.517, 1.628, 16.459], [0.797, 1.237, 23.342], [0.797, 10.264, 21.954], [0.699, 8.486, 19.558], [7.176, 7.226, 16.845], [1.359, 9.065, 17.776], [7.251, 5.829, 19.182], [0.793, 2.488, 21.758], [2.544, 3.956, 19.81], [7.533, 1.766, 14.844], [5.918, 5.788, 17.55], [7.817, 7.696, 19.501], [9.547, 10.589, 23.768], [4.29, 2.488, 21.759], [7.78, 3.721, 19.131], [0.799, 5.015, 21.955], [2.548, 10.588, 23.769], [2.837, 1.197, 19.347], [6.044, 2.531, 23.714], [9.553, 4.128, 20.066], [3.218, 7.611, 17.814], [2.55, 5.338, 23.77], [4.297, 1.237, 23.343], [9.544, 2.531, 23.714], [4.297, 5.014, 21.955], [6.045, 7.78, 23.716], [9.547, 3.902, 22.242], [3.992, 9.655, 17.859], [7.798, 1.237, 23.341], [4.296, 10.264, 21.955], [2.747, 9.248, 20.07], [2.158, 9.877, 14.58], [6.046, 9.152, 22.244], [4.217, 2.645, 19.662], [7.792, 2.49, 21.758], [5.593, 5.408, 15.559], [6.753, 3.879, 15.03], [9.548, 5.34, 23.768], [9.884, 7.417, 16.083], [7.798, 5.017, 21.952], [5.99, 3.62, 20.05], [4.285, 1.814, 16.179], [0.645, 5.908, 16.012], [8.181, 5.476, 14.577], [2.499, 3.715, 17.411], [10.101, 0.332, 15.892], [3.35, 7.99, 13.299], [9.351, 7.418, 13.235], [4.415, 2.834, 17.672], [3.877, 6.14, 15.514], [7.19, 4.084, 17.193], [0.402, 5.122, 13.983], [1.931, 6.855, 19.226], [6.51, 0.285, 14.5], [3.838, 3.496, 13.35], [9.303, 1.319, 14.69], [9.361, 5.574, 13.232], [4.572, 7.751, 15.997], [10.254, 2.778, 14.768], [1.917, 4.22, 15.64], [2.273, 6.94, 16.084]]}, "run_times": ["melt and quench of 2 cells with the learned potential PET-MAD, 64 runs (164 atoms): 2,439 to 7,395 s each on 4 vCPUs (AMD EPYC, Intel Xeon).", "r²SCAN relaxation, 128 runs (164 atoms): 96 to 941 s each on 16 vCPUs (AMD EPYC, Intel Xeon).", "HSE06 single point, 4 runs (164 atoms): 360 to 808 s each on 16 vCPUs (AMD EPYC, Intel Xeon)."]}